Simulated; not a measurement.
{"formula": "CsPtUSe3", "space_group": "Cmcm", "property": "altermagnetism and spin splitting", "method": {"name": "r²SCAN+rVV10", "program": "dft", "known_error": "Its classing of a given order agreed with a second analysis for all 137 antiferromagnets in our tests, so it is as sure as the calculated order and structure."}, "notes": ["The values leave out spin–orbit coupling.", "The remaining notes are on the crystal's structure and ground state.", "A partly filled 5f shell has several states in r²SCAN, and a calculation can end in one that is up to 0.1 eV per atom above the lowest, with another gap and another ranking of the magnetic orders.", "The moments on uranium are the spins alone, without the orbital moment, which opposes the spin and is usually as large or larger. The real moments on uranium, and their order, may be quite different, or they may vanish.", "r²SCAN puts the filled 5f levels of uranium too high and the empty ones too low, which can close a gap.", "r²SCAN+rVV10 can give a metal moments that are too large, or that the real one lacks, and can choose the wrong order."], "caution": "The crystal's structure or ground state is in some doubt; see the notes after the results.", "values": {"is_altermagnet": false, "largest_spin_moment_within_a_sphere_μB": 1.82, "best_other_order_less_best_altermagnet_meV_per_magnetic_atom": -74}, "structure": {"cell": {"a": 3.985, "b": 16.103, "c": 10.542}, "sites": [["Cs", "4c", 0, 0.2542, 0.25], ["Pt", "4c", 0, 0.5322, 0.25], ["U", "4a", 0, 0, 0], ["Se", "4c", 0, 0.9391, 0.25], ["Se", "8f", 0, 0.378, 0.5511]], "relaxed_in": "r²SCAN+rVV10", "starting_structure": "a calculated one from the Alexandria database"}, "ground_state": {"method": "r²SCAN+rVV10", "program": "dft", "energy_above_hull_meV_per_atom": 28, "magnetic_order": "antiferromagnetic", "kind_of_order_is_decided_in_this_method": false}, "notes_on_the_results": {"notes": ["In the calculated order, spins are parallel out to 7.97 Å, and opposed in all of the U–U pairs at 8.29 Å and in none at 9.56 Å. The real crystal's pattern can be another.", "It isn't an altermagnet, since a translation takes one spin's atoms to the other's, which makes the two spins' bands the same at every k-point. Of the orders that were searched, the best altermagnet lies 74 meV per U higher. That compares the best order of each sort on the structure and k-points of the search's rougher runs, and so leaves out what each gains by relaxing.", "The remaining notes are on the crystal's structure and ground state.", "The magnetic order is undecided, since the lowest states are too close to rank with confidence."]}}